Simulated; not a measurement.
{"material": "amorphous SiO₂/largely crystalline HfO₂ with an oxide layer of 75% Ti and 25% Hg", "family": "dipole layers between amorphous silica and largely crystalline hafnia", "design": {"dopant": "Ti", "codopant": "Hg", "share": 25}, "added_cations_1e14_per_cm2": {"Hg": 1.81, "Ti": 5.44}, "method": "Learned potentials made this structure. NEP89 quenched the two films, and PET-MAD relaxed them, and then, with every mass set to 25 u, melted the middle of the stack at 5000 K, held it at 3200 K for 4.5 ps, cooled it to 1400 K in 9 ps and then to 100 K, and relaxed it. r²SCAN at 500 eV (PAW, Γ point, dipole correction) then relaxed it for up to 12 steps, towards 0.12 eV/Å. Atoms tagged 0 stayed where the potentials put them, and those tagged 2 moved as one body. The undoped stacks' and crystalline oxides' values were calculated beforehand in the DFT code, with the same PAW files. A threshold shift is the vacuum step of a blank, which is the same stack with a layer of HfO₂, less this stack's.", "check_against_measurements": "This method missed its check: for six elements, differences between mean shifts were 0.32 V off, where 0.25 was allowed and predicting no change gives 0.44. That supports a large change's direction, and not its size. The other quantities are unchecked. No measured shift was compared for Hg. Measured with Ti alone, in other stacks: about +0.25 V for 1 nm of its oxide (Maeng et al., Applied Physics Letters 96, 082905, 2010).", "limits": "There is no silicon channel, gate metal or fixed charge, and the layer was put at the interface by hand. The potentials have no explicit long-range electrostatics. PET-MAD's energies favour large dipoles more than r²SCAN's do, so it probably exaggerates differences between layers. The slab's free faces can set its gap. The melt's height is fixed by an assumed volume for each oxide, which the added thickness mostly repeats.", "note": "This is one small glass. Its step scatters from glass to glass by 0.6 to 1.2 V, depending on the layer, so only the mean of many is a prediction. A state's shares are as the DFT code divides it among the atoms, and another division would give other shares.", "zero_of_the_shifts": "The blank only adds HfO₂ to HfO₂, which should shift nothing, yet its vacuum step lies 0.26 ± 0.05 V from that of the stack with no layer, for an unknown cause. So the zero of these shifts is unsure by about that much, and those from the blank were mostly more negative than the measured ones.", "threshold_shift_of_all_cells_V": {"mean": -0.39, "standard_error": 0.068, "cells": 112, "mean_from_the_stack_with_no_layer": -0.12}, "r2SCAN": {"vacuum_step_hafnia_less_silica_eV": -0.821, "slab_gap_eV": 2.699, "highest_filled_state_shares": {"Si": 0.0, "O": 0.94, "Hf": 0.05, "Ti": 0.0, "Hg": 0.01}, "lowest_empty_state_shares": {"Si": 0.0, "O": 0.24, "Hf": 0.04, "Ti": 0.69, "Hg": 0.02}, "threshold_shift_V": -0.552, "largest_force_left_eV_per_angstrom": 0.101, "dopants": {"Hg": {"effective_coordination_number": 3.64, "oxygen_bond_angstrom": 2.179, "share_of_its_oxygens_on_Si": 0.0, "share_of_its_oxygens_on_Hf": 1.0}, "Ti": {"effective_coordination_number": 4.49, "oxygen_bond_angstrom": 1.882, "share_of_its_oxygens_on_Si": 0.23, "share_of_its_oxygens_on_Hf": 0.64}}, "Si_O_Si_bridges": 43, "oxygens_on_one_Si": 10, "O_O_bonds": 0}, "structure_from_the_learned_potentials": {"cell_angstrom": [10.5, 10.5, 29.0], "elements": "Si Si Si O Si O Si O O O O Si Si Si Si O O Si O Si Si O O Si O Si O O Si O O Si O Si O Si Si O Si Si Si O O O O O O O O Si O O O O Si O O O O O O O O O O O O O O O O O O Hf Hf O O O O O O O O O Hf O O O O O O O O Hf O O O Hf O Hf O O Hf O Hf Hf Hf O O O Hf O O Hf Hf O O Hf O O Hf Hf O O O Hf Hf O O Hf Hf O Hf O O O O Hf Hf O O Hf O O O O O O Ti O Ti Hg O O O O O Ti Ti O Hg O Ti O O Ti", "tags": "1011110001110111010111011010011010000100011100000101010010010000010101112111121121112221222121112212112211222222221122221121211112112121121212211111111111111111111111", "positions_angstrom": [[2.859, 5.835, 11.491], [4.583, 10.281, 6.263], [5.767, 5.704, 11.084], [0.815, 1.112, 10.358], [0.951, 3.585, 12.358], [8.312, 4.072, 10.249], [7.96, 3.932, 8.649], [3.571, 0.845, 5.505], [2.392, 4.998, 7.767], [3.492, 3.272, 14.543], [5.814, 6.745, 9.846], [7.25, 3.344, 14.388], [2.43, 1.911, 6.022], [5.735, 1.15, 12.825], [5.08, 2.762, 10.643], [3.121, 0.446, 9.916], [4.439, 0.126, 7.866], [3.346, 2.389, 13.177], [9.932, 1.533, 7.521], [8.372, 4.669, 11.751], [9.95, 1.368, 11.16], [1.902, 4.494, 11.383], [4.771, 2.489, 9.044], [1.711, 10.276, 10.393], [5.841, 4.162, 10.623], [3.667, 1.329, 8.668], [3.033, 6.373, 9.959], [2.744, 3.464, 5.594], [8.448, 7.494, 6.82], [4.466, 3.928, 17.42], [4.162, 0.976, 13.321], [3.612, 7.319, 6.55], [2.41, 1.856, 16.748], [7.721, 10.218, 6.082], [0.664, 5.128, 5.901], [2.115, 6.365, 8.599], [6.062, 6.389, 8.289], [10.121, 2.953, 11.63], [2.249, 4.91, 6.142], [8.604, 1.15, 8.375], [9.87, 1.815, 5.918], [3.924, 2.977, 11.763], [9.378, 8.148, 10.68], [2.257, 6.663, 12.728], [9.361, 3.34, 5.58], [0.924, 1.578, 5.453], [7.606, 2.42, 8.19], [9.434, 7.773, 8.098], [8.337, 8.736, 5.779], [10.369, 7.952, 9.382], [4.711, 6.505, 7.428], [5.914, 1.499, 11.24], [7.852, 10.403, 7.694], [9.877, 0.445, 12.499], [9.651, 4.77, 6.324], [9.295, 4.494, 7.896], [0.662, 6.541, 9.298], [6.132, 10.405, 5.736], [3.072, 6.178, 5.494], [8.148, 3.841, 13.127], [4.128, 8.732, 5.964], [7.008, 7.414, 7.514], [8.808, 6.131, 5.989], [6.715, 4.896, 8.278], [2.352, 7.602, 7.56], [9.611, 5.704, 11.957], [8.712, 0.802, 5.338], [1.831, 9.662, 11.874], [2.51, 1.845, 7.649], [8.834, 1.054, 9.998], [4.442, 5.806, 11.972], [1.761, 2.242, 12.87], [8.593, 1.709, 23.588], [6.564, 4.843, 17.265], [3.622, 10.495, 16.004], [0.95, 9.181, 9.424], [7.211, 10.196, 15.869], [8.563, 3.46, 21.634], [10.19, 9.176, 15.4], [6.992, 7.747, 16.002], [0.908, 8.695, 23.662], [2.488, 9.676, 17.504], [4.704, 1.892, 19.911], [1.801, 5.02, 15.913], [4.717, 5.198, 22.118], [8.596, 8.702, 23.598], [8.56, 10.449, 21.642], [0.486, 6.943, 18.168], [5.837, 3.451, 21.822], [3.347, 1.702, 23.6], [8.566, 6.96, 21.633], [9.956, 3.321, 17.882], [0.593, 6.954, 21.833], [0.268, 5.159, 17.318], [0.001, 0.083, 18.085], [9.841, 5.193, 19.936], [3.348, 8.693, 23.588], [7.307, 6.951, 23.215], [6.688, 4.563, 15.32], [9.973, 5.206, 22.12], [9.95, 6.323, 15.575], [6.102, 2.496, 13.643], [7.301, 3.455, 23.214], [3.314, 6.931, 21.64], [5.529, 6.854, 19.628], [8.982, 10.422, 19.468], [9.973, 8.701, 22.131], [3.307, 10.454, 21.644], [3.308, 3.442, 21.635], [3.346, 5.189, 23.594], [9.974, 1.703, 22.127], [0.906, 1.704, 23.657], [0.904, 5.203, 23.652], [7.304, 10.453, 23.222], [1.138, 6.244, 14.284], [1.917, 7.673, 15.738], [0.585, 3.453, 21.836], [2.058, 10.449, 23.232], [6.158, 8.699, 23.646], [0.586, 10.45, 21.848], [8.56, 3.716, 19.422], [0.721, 9.832, 13.499], [6.152, 5.202, 23.644], [7.956, 8.032, 13.753], [8.594, 5.21, 23.585], [0.916, 1.943, 18.211], [3.513, 3.403, 19.504], [5.117, 9.398, 17.433], [4.717, 9.136, 14.882], [2.056, 6.945, 23.225], [0.679, 8.778, 17.154], [0.003, 7.838, 13.286], [4.716, 1.703, 22.124], [7.169, 8.074, 19.146], [6.154, 1.708, 23.647], [9.547, 1.806, 19.911], [1.917, 3.976, 18.136], [4.724, 8.697, 22.122], [8.908, 6.935, 19.227], [5.832, 10.452, 21.838], [7.434, 0.244, 18.276], [2.057, 3.449, 23.223], [5.839, 6.947, 21.824], [5.18, 1.386, 16.352], [7.109, 3.04, 18.041], [6.57, 10.337, 13.155], [8.603, 5.449, 17.61], [9.782, 8.666, 20.0], [6.814, 8.993, 17.47], [4.464, 5.151, 20.008], [8.871, 7.814, 15.524], [3.761, 10.457, 19.307], [7.155, 5.424, 19.529], [9.015, 8.309, 17.423], [5.319, 6.476, 17.633], [7.201, 5.915, 11.865], [4.62, 8.522, 20.037], [9.03, 7.39, 12.272], [6.887, 1.447, 16.764], [0.609, 4.448, 13.658], [3.689, 7.155, 16.597], [2.055, 10.451, 14.785], [3.041, 3.572, 16.334], [7.898, 2.318, 15.482], [2.031, 1.925, 19.732], [6.468, 9.143, 14.542]]}, "structure_after_r2SCAN": {"cell_angstrom": [10.5, 10.5, 29.0], "elements": "Si Si Si O Si O Si O O O O Si Si Si Si O O Si O Si Si O O Si O Si O O Si O O Si O Si O Si Si O Si Si Si O O O O O O O O Si O O O O Si O O O O O O O O O O O O O O O O O O Hf Hf O O O O O O O O O Hf O O O O O O O O Hf O O O Hf O Hf O O Hf O Hf Hf Hf O O O Hf O O Hf Hf O O Hf O O Hf Hf O O O Hf Hf O O Hf Hf O Hf O O O O Hf Hf O O Hf O O O O O O Ti O Ti Hg O O O O O Ti Ti O Hg O Ti O O Ti", "tags": "1011110001110111010111011010011010000100011100000101010010010000010101112111121121112221222121112212112211222222221122221121211112112121121212211111111111111111111111", "positions_angstrom": [[2.923, 5.798, 11.436], [4.583, 10.281, 6.263], [5.829, 5.66, 11.076], [0.805, 1.073, 10.281], [1.026, 3.531, 12.256], [8.358, 4.045, 10.219], [7.96, 3.932, 8.649], [3.571, 0.845, 5.505], [2.392, 4.998, 7.767], [3.536, 3.217, 14.406], [5.845, 6.719, 9.853], [7.308, 3.229, 14.261], [2.43, 1.911, 6.022], [5.778, 1.032, 12.684], [5.146, 2.729, 10.604], [3.132, 0.446, 9.914], [4.439, 0.126, 7.866], [3.393, 2.31, 13.066], [9.932, 1.533, 7.521], [8.455, 4.634, 11.71], [9.966, 1.362, 11.104], [1.982, 4.452, 11.296], [4.771, 2.489, 9.044], [1.72, 10.256, 10.335], [5.922, 4.119, 10.62], [3.667, 1.329, 8.668], [3.077, 6.37, 9.92], [2.744, 3.464, 5.594], [8.448, 7.494, 6.82], [4.443, 3.854, 17.243], [4.207, 0.898, 13.199], [3.612, 7.319, 6.55], [2.419, 1.798, 16.57], [7.721, 10.218, 6.082], [0.664, 5.128, 5.901], [2.115, 6.365, 8.599], [6.062, 6.389, 8.289], [10.184, 2.948, 11.524], [2.249, 4.91, 6.142], [8.604, 1.15, 8.375], [9.87, 1.815, 5.918], [3.987, 2.946, 11.696], [9.406, 8.202, 10.624], [2.287, 6.645, 12.634], [9.361, 3.34, 5.58], [0.924, 1.578, 5.453], [7.606, 2.42, 8.19], [9.434, 7.773, 8.098], [8.337, 8.736, 5.779], [10.4, 7.973, 9.344], [4.711, 6.505, 7.428], [5.952, 1.42, 11.114], [7.852, 10.403, 7.694], [9.868, 0.467, 12.454], [9.651, 4.77, 6.324], [9.295, 4.494, 7.896], [0.675, 6.549, 9.313], [6.132, 10.405, 5.736], [3.072, 6.178, 5.494], [8.236, 3.774, 13.052], [4.128, 8.732, 5.964], [7.008, 7.414, 7.514], [8.808, 6.131, 5.989], [6.715, 4.896, 8.278], [2.352, 7.602, 7.56], [9.687, 5.678, 11.884], [8.712, 0.802, 5.338], [1.802, 9.607, 11.798], [2.51, 1.845, 7.649], [8.822, 1.04, 9.986], [4.494, 5.764, 11.949], [1.817, 2.168, 12.732], [8.529, 1.621, 23.346], [6.528, 4.762, 17.091], [3.621, 10.439, 15.832], [0.989, 9.181, 9.325], [7.184, 10.093, 15.654], [8.498, 3.371, 21.391], [10.152, 9.134, 15.254], [6.955, 7.653, 15.806], [0.844, 8.607, 23.419], [2.467, 9.604, 17.304], [4.655, 1.798, 19.678], [1.81, 5.0, 15.763], [4.653, 5.109, 21.875], [8.532, 8.613, 23.355], [8.496, 10.36, 21.399], [0.451, 6.862, 17.978], [5.773, 3.362, 21.579], [3.283, 1.613, 23.358], [8.501, 6.871, 21.39], [9.926, 3.23, 17.656], [0.528, 6.865, 21.59], [0.236, 5.076, 17.141], [-0.026, -0.002, 17.873], [9.804, 5.095, 19.698], [3.284, 8.604, 23.346], [7.242, 6.862, 22.972], [6.685, 4.435, 15.158], [9.909, 5.117, 21.877], [9.912, 6.254, 15.39], [6.193, 2.364, 13.494], [7.237, 3.366, 22.972], [3.249, 6.842, 21.398], [5.469, 6.766, 19.401], [8.955, 10.333, 19.244], [9.909, 8.612, 21.888], [3.243, 10.366, 21.401], [3.244, 3.353, 21.392], [3.282, 5.1, 23.352], [9.909, 1.614, 21.884], [0.842, 1.615, 23.414], [0.839, 5.115, 23.41], [7.24, 10.364, 22.98], [1.115, 6.202, 14.137], [1.882, 7.629, 15.552], [0.521, 3.364, 21.593], [1.993, 10.36, 22.989], [6.093, 8.61, 23.403], [0.522, 10.362, 21.606], [8.531, 3.607, 19.19], [0.686, 9.81, 13.412], [6.088, 5.113, 23.401], [7.955, 7.951, 13.6], [8.529, 5.121, 23.342], [0.887, 1.854, 17.987], [3.471, 3.311, 19.278], [5.085, 9.323, 17.215], [4.661, 9.045, 14.685], [1.992, 6.856, 22.982], [0.658, 8.695, 16.987], [0.017, 7.808, 13.162], [4.652, 1.614, 21.881], [7.121, 7.974, 18.919], [6.09, 1.619, 23.404], [9.511, 1.716, 19.681], [1.875, 3.892, 17.954], [4.66, 8.608, 21.879], [8.863, 6.843, 19.018], [5.768, 10.363, 21.595], [7.41, 0.151, 18.062], [1.993, 3.36, 22.98], [5.774, 6.859, 21.581], [5.191, 1.326, 16.152], [7.088, 2.946, 17.827], [6.578, 10.19, 12.961], [8.574, 5.364, 17.398], [9.742, 8.578, 19.767], [6.766, 8.909, 17.271], [4.417, 5.061, 19.77], [8.841, 7.75, 15.363], [3.677, 10.374, 19.098], [7.099, 5.325, 19.279], [8.981, 8.226, 17.232], [5.279, 6.404, 17.401], [7.273, 5.87, 11.832], [4.574, 8.437, 19.792], [9.051, 7.361, 12.166], [6.892, 1.348, 16.57], [0.672, 4.361, 13.568], [3.644, 7.084, 16.404], [2.05, 10.44, 14.637], [3.017, 3.525, 16.162], [7.976, 2.198, 15.327], [1.987, 1.817, 19.508], [6.41, 9.016, 14.362]]}, "run_times": ["melt and quench of 2 cells with the learned potential PET-MAD, 64 runs (166 atoms): 3,304 to 5,383 s each on 4 vCPUs (AMD EPYC, Intel Xeon).", "r²SCAN relaxation, 123 runs (166 atoms): 114 to 1,283 s each on 16 vCPUs (AMD EPYC, Intel Xeon).", "HSE06 single point, 4 runs (166 atoms): 434 to 530 s each on 16 vCPUs (AMD EPYC)."]}